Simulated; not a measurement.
{"formula": "RuPdGa2", "space_group": "P4/mmm", "property": "Mössbauer parameters", "of": {"nucleus": "99Ru"}, "method": {"name": "r²SCAN", "program": "dft", "known_error": "In our tests its isomer shifts missed 11 measured ones by 0.06 mm/s on average, of a range of 1.9."}, "notes": ["The parameters are for atoms at rest. Velocities are for the γ ray of 89.4 keV. The coupling is eQVzz, for the excited level's tabulated quadrupole moment Q of +231 mb (Stone, IAEA, INDC(NDS)-0833, 2021).", "The isomer shift is against Ru metal, from the density at the nucleus by a straight line that is fitted to the measured shifts of 11 sites. Four of those are complex ions, which we calculated in salts of our own choice. We haven't compared this nucleus's calculated couplings with measured ones."], "caution": "The crystal's structure or ground state is in some doubt; see the notes after the results.", "structure": {"cell": {"a": 4.243, "c": 3.081}, "sites": [["Ru", "1a", 0, 0, 0], ["Pd", "1c", 0.5, 0.5, 0], ["Ga", "2e", 0, 0.5, 0.5]], "relaxed_in": "r²SCAN", "starting_structure": "a calculated one from the Alexandria database"}, "values": {"sites": {"Ru": {"isomer_shift_mm_per_s": -0.69, "quadrupole_coupling_mm_per_s": 0.05, "Vzz_1e21_V_per_m2": 0.59, "asymmetry": 0, "Vzz_axis": "along c"}}}, "ground_state": {"method": "r²SCAN", "program": "dft", "energy_above_hull_meV_per_atom": 27, "magnetic_order": "none"}, "notes_on_the_results": {"notes": ["By Löwdin's projections, Ru's d orbitals hold 7.59 electrons, and dxy + dx²−y² − (dxz + dyz)/2 − dz² is +0.13, with z along the axis of Vzz. These counts move charge from anions to cations, so they compare only between sites with like neighbours, and to about 0.03 electron. A positive imbalance makes Vzz more positive, but uneven p orbitals, which aren't counted, often outweigh it.", "The remaining notes are on the crystal's structure and ground state.", "Another structure of this formula, one from Alexandria in space group P4/mmm too but with its atoms arranged differently, lies 6 meV per atom below the crystal."]}, "run_times": {"this_property": ["r²SCAN single point with electric field gradients (4 atoms, 17,576 k-points): 14 s on 16 vCPUs (AMD EPYC).", "r²SCAN single point with electric field gradients (4 atoms, 7,056 k-points): 28 s on 4 vCPUs (AMD EPYC).", "r²SCAN single point (4 atoms, 3,630 k-points): 22 s on 4 vCPUs (AMD EPYC).", "Together these used 7.1 vCPU-minutes."]}}